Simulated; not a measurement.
{"material": "Pd(111) on Ti₅Si₃(10−10) (Mn₅Si₃ structure)", "family": "metal films on ceramics with which they would react", "design": {"metal": "Pd(111)", "substrate": "Ti5Si3(10-10)"}, "interface": "Pd(111) on Ti₅Si₃(10−10) (Mn₅Si₃ structure)", "metal_structure": "fcc", "model": "A clean film on a clean face, at 0 K. It is strained to a common cell with at least six of its atoms to a layer, and never to a smaller one or a multiple of that, even where the two lattices match, so it usually meets the face at many different sites. The work of adhesion is the work to part them, or twice the metal's surface energy if that is less. The contact angle follows from it by the Young–Dupré equation.", "method": "r²SCAN+rVV10 with PAW at 450 eV, in the DFT code. The learned potential PET-MAD searched for the face's reconstruction and the film's placing, and DFT relaxed the lowest that it found, with the ceramic's lower half held and the film's outer layers rigid. There is no dipole correction. Each material's crystal and surface energy, and an insulator's band edges, were calculated once beforehand, and aren't among this design's timed runs.", "check_against_measurements": {"summary": "This method failed its check. On 45 pairs that would react, changes in the work of adhesion were 1.3 J/m² from those of liquid drops, mostly read at second hand, where 0.45 was allowed and predicting none gives 0.94. Under half of the large changes had the right sign. The drops' works were divided by 0.78, for temperature. A real drop lies on the products of its reaction, while this film lies on the unreacted crystal. The angle was not scored, and the height and any barrier are unchecked.", "properties": {}}, "known_limit": "The work to part is the strained film's, while the metal's surface energy is the unstrained one. The contact angle, the cap on the work of adhesion and any interface energy therefore mix the two, and may be biased where the strain changes the film's area by over 5%, as it does in this cell. The size of that bias wasn't calculated.", "work_of_adhesion_J_per_m2": 3.78, "work_to_part_J_per_m2": 4.83, "work_to_part_before_sides_relax_J_per_m2": 5.1, "work_to_part_by_PET_MAD_J_per_m2": 4.3, "given_back_as_sides_relax_J_per_m2": {"film": 0.17, "ceramic": 0.1}, "contact_angle_degrees": 0, "metal_surface_energy_J_per_m2": 1.89, "ceramic_surface_energy_mean_of_both_faces_J_per_m2": 2.5, "first_layer_above_highest_ceramic_atom_angstrom": 1.73, "first_layer_to_nearest_ceramic_atom": {"Pd–Si": {"least_angstrom": 2.24, "mean_angstrom": 2.5, "film_atoms": 11, "film_atoms_near_the_least": 8, "near_means_within_angstrom": 0.35}, "Pd–Ti": {"least_angstrom": 2.53, "mean_angstrom": 2.68, "film_atoms": 11, "film_atoms_near_the_least": 10, "near_means_within_angstrom": 0.35}}, "in_the_top_angstrom_of_a_cell_of_the_bare_face": "2 Si and 4 Ti", "area_angstrom2": 75.8, "film_principal_strains": [0.0526, -0.0017], "angle_as_laid_between_film_shortest_in_plane_bond_and_face_shortest_repeat_degrees": 13.7, "k_mesh": [4, 3, 1], "crystals": ["Ti₅Si₃ is indexed in P63/mcm, with a = 7.432 Å, c = 5.100 Å, as DFT relaxed it. It started from the Crystallography Open Database's entry 1541130, which PET-MAD relaxed first."], "structure_relaxed_by_PET_MAD": {"cell_angstrom": [[-7.432, 0.0, 0.0], [0.0, -10.201, 0.0], [0.0, 0.0, 30.945]], "elements": ["Si", "Si", "Si", "Si", "Ti", "Ti", "Ti", "Ti", "Ti", "Ti", "Ti", "Ti", "Si", "Si", "Ti", "Ti", "Ti", "Ti", "Si", "Si", "Ti", "Ti", "Ti", "Ti", "Ti", "Ti", "Ti", "Ti", "Si", "Si", "Si", "Si", "Si", "Si", "Si", "Si", "Ti", "Ti", "Ti", "Ti", "Ti", "Ti", "Ti", "Ti", "Si", "Si", "Ti", "Ti", "Ti", "Ti", "Si", "Si", "Ti", "Ti", "Ti", "Ti", "Ti", "Ti", "Ti", "Ti", "Si", "Si", "Si", "Si", "Pd", "Pd", "Pd", "Pd", "Pd", "Pd", "Pd", "Pd", "Pd", "Pd", "Pd", "Pd", "Pd", "Pd", "Pd", "Pd", "Pd", "Pd", "Pd", "Pd", "Pd", "Pd", "Pd", "Pd", "Pd", "Pd", "Pd", "Pd", "Pd", "Pd", "Pd", "Pd", "Pd", "Pd", "Pd", "Pd", "Pd", "Pd", "Pd", "Pd", "Pd", "Pd", "Pd", "Pd"], "positions_angstrom": [[-5.969, -3.827, 5.5], [-5.969, -8.927, 5.5], [-1.464, -1.276, 5.5], [-1.464, -6.376, 5.5], [-3.716, -5.102, 5.896], [-3.716, -0.001, 5.896], [-3.718, -2.551, 5.88], [-3.718, -7.652, 5.88], [-6.492, -1.279, 6.388], [-6.492, -6.379, 6.388], [-0.942, -3.824, 6.388], [-0.942, -8.924, 6.388], [-4.537, -1.28, 8.013], [-4.537, -6.38, 8.013], [-5.578, -3.828, 8.05], [-5.578, -8.928, 8.05], [-1.857, -1.273, 8.05], [-1.857, -6.374, 8.05], [-2.897, -3.822, 8.013], [-2.897, -8.922, 8.013], [-0.925, -3.824, 9.636], [-0.925, -8.924, 9.636], [-6.508, -1.275, 9.636], [-6.508, -6.376, 9.636], [-3.716, -5.1, 10.157], [-3.716, -0.0, 10.157], [-3.716, -2.55, 10.16], [-3.716, -7.65, 10.16], [-1.457, -1.275, 10.553], [-1.457, -6.375, 10.553], [-5.974, -3.825, 10.553], [-5.974, -8.926, 10.553], [-2.268, -3.818, 11.936], [-2.259, -8.926, 11.94], [-5.169, -1.273, 11.942], [-5.173, -6.375, 11.934], [-0.005, -5.1, 12.317], [0.004, 0.002, 12.34], [-0.006, -2.545, 12.332], [0.008, -7.655, 12.34], [-2.785, -1.272, 12.867], [-2.788, -6.375, 12.84], [-4.655, -3.832, 12.863], [-4.636, -8.92, 12.867], [-0.802, -1.262, 14.489], [-0.818, -6.368, 14.457], [-1.93, -3.808, 14.472], [-1.888, -8.929, 14.483], [-5.52, -1.289, 14.481], [-5.556, -6.379, 14.466], [-6.662, -3.839, 14.46], [-6.598, -8.935, 14.504], [-4.738, -3.835, 16.114], [-4.676, -8.998, 16.238], [-2.683, -1.212, 16.233], [-2.82, -6.364, 16.025], [-0.09, -5.098, 16.624], [0.062, -0.005, 16.646], [-0.052, -2.599, 16.611], [0.017, -7.604, 16.619], [-5.128, -1.424, 16.943], [-5.209, -6.354, 16.947], [-2.386, -3.833, 16.934], [-2.197, -8.786, 16.967], [-6.752, -6.111, 18.844], [-11.424, -5.111, 18.541], [-8.688, -4.18, 18.878], [-7.712, -8.867, 18.839], [-4.786, -7.939, 18.682], [-9.44, -6.891, 18.527], [-8.308, -11.623, 18.713], [-5.676, -10.564, 18.845], [-10.428, -9.944, 18.738], [-6.085, -13.506, 18.608], [-10.952, -12.601, 18.561], [-8.476, -5.829, 21.004], [-5.735, -4.837, 20.974], [-10.501, -3.941, 20.95], [-9.247, -8.572, 20.985], [-6.452, -7.688, 21.017], [-11.171, -6.684, 20.92], [-9.873, -11.403, 20.979], [-7.194, -10.441, 21.046], [-11.876, -9.488, 21.023], [-7.75, -13.172, 21.022], [-5.096, -12.286, 20.941], [-10.102, -5.519, 23.199], [-7.4, -4.591, 23.199], [-4.697, -3.664, 23.199], [-10.778, -8.301, 23.199], [-8.075, -7.373, 23.199], [-5.373, -6.446, 23.199], [-11.454, -11.083, 23.199], [-8.751, -10.155, 23.199], [-6.049, -9.228, 23.199], [-9.427, -12.937, 23.199], [-6.724, -12.01, 23.199], [-6.949, -6.137, 25.445], [-11.679, -5.21, 25.445], [-8.976, -4.282, 25.445], [-7.625, -8.919, 25.445], [-4.922, -7.992, 25.445], [-9.652, -7.064, 25.445], [-8.301, -11.701, 25.445], [-5.598, -10.774, 25.445], [-10.328, -9.846, 25.445], [-6.274, -13.555, 25.445], [-11.003, -12.628, 25.445]]}, "structure_relaxed_by_DFT": {"cell_angstrom": [[-7.432, 0.0, 0.0], [0.0, -10.201, 0.0], [0.0, 0.0, 30.945]], "elements": ["Si", "Si", "Si", "Si", "Ti", "Ti", "Ti", "Ti", "Ti", "Ti", "Ti", "Ti", "Si", "Si", "Ti", "Ti", "Ti", "Ti", "Si", "Si", "Ti", "Ti", "Ti", "Ti", "Ti", "Ti", "Ti", "Ti", "Si", "Si", "Si", "Si", "Si", "Si", "Si", "Si", "Ti", "Ti", "Ti", "Ti", "Ti", "Ti", "Ti", "Ti", "Si", "Si", "Ti", "Ti", "Ti", "Ti", "Si", "Si", "Ti", "Ti", "Ti", "Ti", "Ti", "Ti", "Ti", "Ti", "Si", "Si", "Si", "Si", "Pd", "Pd", "Pd", "Pd", "Pd", "Pd", "Pd", "Pd", "Pd", "Pd", "Pd", "Pd", "Pd", "Pd", "Pd", "Pd", "Pd", "Pd", "Pd", "Pd", "Pd", "Pd", "Pd", "Pd", "Pd", "Pd", "Pd", "Pd", "Pd", "Pd", "Pd", "Pd", "Pd", "Pd", "Pd", "Pd", "Pd", "Pd", "Pd", "Pd", "Pd", "Pd", "Pd", "Pd"], "positions_angstrom": [[-5.969, -3.827, 5.5], [-5.969, -8.927, 5.5], [-1.464, -1.276, 5.5], [-1.464, -6.376, 5.5], [-3.716, -5.102, 5.896], [-3.716, -0.001, 5.896], [-3.718, -2.551, 5.88], [-3.718, -7.652, 5.88], [-6.492, -1.279, 6.388], [-6.492, -6.379, 6.388], [-0.942, -3.824, 6.388], [-0.942, -8.924, 6.388], [-4.537, -1.28, 8.013], [-4.537, -6.38, 8.013], [-5.578, -3.828, 8.05], [-5.578, -8.928, 8.05], [-1.857, -1.273, 8.05], [-1.857, -6.374, 8.05], [-2.897, -3.822, 8.013], [-2.897, -8.922, 8.013], [-0.925, -3.824, 9.636], [-0.925, -8.924, 9.636], [-6.508, -1.275, 9.636], [-6.508, -6.376, 9.636], [-3.716, -5.1, 10.157], [-3.716, -0.0, 10.157], [-3.716, -2.55, 10.16], [-3.716, -7.65, 10.16], [-1.457, -1.275, 10.553], [-1.457, -6.375, 10.553], [-5.974, -3.825, 10.553], [-5.974, -8.926, 10.553], [-2.266, -3.82, 11.942], [-2.255, -8.927, 11.941], [-5.165, -1.278, 11.94], [-5.169, -6.376, 11.94], [-0.004, -5.101, 12.314], [0.01, 0.002, 12.327], [-0.004, -2.544, 12.324], [0.01, -7.656, 12.332], [-2.783, -1.269, 12.865], [-2.784, -6.375, 12.84], [-4.649, -3.835, 12.859], [-4.631, -8.92, 12.856], [-0.788, -1.254, 14.466], [-0.803, -6.367, 14.449], [-1.911, -3.81, 14.473], [-1.865, -8.922, 14.472], [-5.515, -1.287, 14.464], [-5.553, -6.379, 14.467], [-6.658, -3.834, 14.44], [-6.592, -8.94, 14.482], [-4.743, -3.839, 16.051], [-4.672, -8.992, 16.203], [-2.647, -1.205, 16.206], [-2.79, -6.364, 16.0], [-0.078, -5.083, 16.591], [0.076, -0.009, 16.623], [-0.036, -2.578, 16.579], [0.052, -7.615, 16.594], [-5.09, -1.434, 16.902], [-5.183, -6.33, 16.926], [-2.402, -3.818, 16.912], [-2.187, -8.775, 16.936], [-6.757, -6.078, 18.802], [-11.406, -5.097, 18.51], [-8.68, -4.188, 18.832], [-7.686, -8.858, 18.812], [-4.865, -7.956, 18.607], [-9.44, -6.911, 18.483], [-8.314, -11.623, 18.658], [-5.672, -10.588, 18.796], [-10.429, -9.911, 18.698], [-6.084, -13.488, 18.575], [-10.938, -12.576, 18.534], [-8.486, -5.823, 20.954], [-5.741, -4.824, 20.932], [-10.512, -3.932, 20.91], [-9.248, -8.57, 20.943], [-6.462, -7.675, 20.972], [-11.187, -6.686, 20.859], [-9.875, -11.381, 20.937], [-7.188, -10.44, 20.994], [-11.889, -9.471, 20.965], [-7.762, -13.171, 20.971], [-5.099, -12.272, 20.915], [-10.118, -5.526, 23.141], [-7.416, -4.599, 23.141], [-4.713, -3.672, 23.141], [-10.794, -8.308, 23.141], [-8.091, -7.381, 23.141], [-5.389, -6.454, 23.141], [-11.47, -11.09, 23.141], [-8.767, -10.163, 23.141], [-6.065, -9.236, 23.141], [-9.443, -12.945, 23.141], [-6.74, -12.018, 23.141], [-6.965, -6.144, 25.388], [-11.695, -5.217, 25.388], [-8.992, -4.29, 25.388], [-7.641, -8.926, 25.388], [-4.938, -7.999, 25.388], [-9.668, -7.072, 25.388], [-8.317, -11.708, 25.388], [-5.614, -10.781, 25.388], [-10.344, -9.854, 25.388], [-6.29, -13.563, 25.388], [-11.019, -12.636, 25.388]]}, "work_of_adhesion_is_capped": "The calculated work to part is larger than the metal's own work of cohesion, so the work of adhesion is the latter. The work to part is the interface's, and a margin of under about 0.1 J/m² doesn't settle which would break first.", "notes_on_the_results": {"warnings": ["By PET-MAD's energies of known phases, these two would react, by 0.43 eV an atom. This is their contact before any new phase has grown."]}, "run_times": ["search of a film's placings with PET-MAD (108 atoms): 56 s on 16 vCPUs (AMD EPYC).", "r²SCAN+rVV10 relaxation of a slab, 5 runs (44 to 108 atoms): 47 to 356 s each on 16 vCPUs (AMD EPYC, Intel Xeon)."]}